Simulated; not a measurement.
{"formula": "Gd3Al5O12", "space_group": "Ia-3d", "property": "shifts of the vibrations at Γ with pressure", "method": {"name": "harmonic modes at Γ, from force constants by displacements in r²SCAN, in cells with 2% less and more volume, with the shape and atoms relaxed, in the same magnetic order", "program": "The DFT code, with our own scripts for the modes and their slopes", "known_error": "We haven't tested a magnet's slopes against measurement, but in 14 insulators without moments, half of 62 measured slopes, all under 10 cm⁻¹ per GPa, were met within 0.4."}, "notes": ["A Grüneisen parameter is −d ln ν/d ln V, and a slope is that times the frequency over the bulk modulus, both at zero pressure and 0 K.", "In our tests, two codes' Grüneisen parameters differed by up to 0.15 for lines above 170 cm⁻¹, and mostly by up to 0.4 for those from 90 to 150, and none under 90 was compared. For a line near 90 cm⁻¹ that pressure softens fast, they were −5.9 and −4.4.", "Polar modes are taken at their transverse frequencies.", "The magnetic order lowers the symmetry, and so splits some lines. Their means are given.", "The remaining notes are on the crystal's structure and ground state.", "The gap in r²SCAN is typically 20 to 30% too narrow, by our tests.", "r²SCAN can choose the wrong magnetic order, or give one to a crystal that really has none."], "caution": "The crystal's structure or ground state is in some doubt; see the notes after the results.", "values": {"highest_mode_slope_cm-1_per_GPa": 4.8, "highest_mode_gruneisen_parameter": 1.04, "least_gruneisen_parameter_of_modes_from_50_cm-1": 0.62, "modes": [{"frequency_cm-1": 92, "symmetry": "T1u", "allowed_in": "infrared", "gruneisen_parameter": 2.2, "slope_cm-1_per_GPa": 1.1, "kinetic_energy_and_motion": "Gd 91%"}, {"frequency_cm-1": 99, "symmetry": "T2u", "allowed_in": "neither Raman nor infrared", "gruneisen_parameter": 2.1, "slope_cm-1_per_GPa": 1.1, "kinetic_energy_and_motion": "Gd 94%"}, {"frequency_cm-1": 106, "symmetry": "T1g", "allowed_in": "neither Raman nor infrared", "gruneisen_parameter": 1.9, "slope_cm-1_per_GPa": 1.1, "kinetic_energy_and_motion": "Gd 97%"}, {"frequency_cm-1": 107, "symmetry": "T2g", "allowed_in": "Raman", "gruneisen_parameter": 3.1, "slope_cm-1_per_GPa": 1.8, "kinetic_energy_and_motion": "Gd 97%"}, {"frequency_cm-1": 111, "symmetry": "T1g", "allowed_in": "neither Raman nor infrared", "gruneisen_parameter": 2.3, "slope_cm-1_per_GPa": 1.4, "kinetic_energy_and_motion": "Gd 96%"}, {"frequency_cm-1": 126, "symmetry": "T1u", "allowed_in": "infrared", "gruneisen_parameter": 1.6, "slope_cm-1_per_GPa": 1.1, "kinetic_energy_and_motion": "Gd 87%"}, {"frequency_cm-1": 127, "symmetry": "Eg", "allowed_in": "Raman", "gruneisen_parameter": 0.8, "slope_cm-1_per_GPa": 0.6, "kinetic_energy_and_motion": "Gd 81%"}, {"frequency_cm-1": 135, "symmetry": "A2g", "allowed_in": "neither Raman nor infrared", "gruneisen_parameter": 0.8, "slope_cm-1_per_GPa": 0.6, "kinetic_energy_and_motion": "Gd 87%"}, {"frequency_cm-1": 140, "symmetry": "A2u", "allowed_in": "neither Raman nor infrared", "gruneisen_parameter": 1.1, "slope_cm-1_per_GPa": 0.9, "kinetic_energy_and_motion": "Gd 77%, O 16%"}, {"frequency_cm-1": 146, "symmetry": "T2u", "allowed_in": "neither Raman nor infrared", "gruneisen_parameter": 1.2, "slope_cm-1_per_GPa": 1.0, "kinetic_energy_and_motion": "Gd 89%"}, {"frequency_cm-1": 165, "symmetry": "T1u", "allowed_in": "infrared", "gruneisen_parameter": 1.4, "slope_cm-1_per_GPa": 1.3, "kinetic_energy_and_motion": "Al 42%, O 37%, Gd 21%"}, {"frequency_cm-1": 167, "symmetry": "T2g", "allowed_in": "Raman", "gruneisen_parameter": 1.7, "slope_cm-1_per_GPa": 1.5, "kinetic_energy_and_motion": "Gd 95%"}, {"frequency_cm-1": 171, "symmetry": "Eu", "allowed_in": "neither Raman nor infrared", "gruneisen_parameter": 1.13, "slope_cm-1_per_GPa": 1.1, "kinetic_energy_and_motion": "Gd 90%"}, {"frequency_cm-1": 179, "symmetry": "T1g", "allowed_in": "neither Raman nor infrared", "gruneisen_parameter": 1.05, "slope_cm-1_per_GPa": 1.0, "kinetic_energy_and_motion": "Gd 86%"}, {"frequency_cm-1": 205, "symmetry": "T1u", "allowed_in": "infrared", "gruneisen_parameter": 1.82, "slope_cm-1_per_GPa": 2.0, "kinetic_energy_and_motion": "Al 44%, O 42%"}, {"frequency_cm-1": 215, "symmetry": "T2u", "allowed_in": "neither Raman nor infrared", "gruneisen_parameter": 1.12, "slope_cm-1_per_GPa": 1.3, "kinetic_energy_and_motion": "Al 51%, O 43%"}, {"frequency_cm-1": 235, "symmetry": "T2g", "allowed_in": "Raman", "gruneisen_parameter": 1.83, "slope_cm-1_per_GPa": 2.3, "kinetic_energy_and_motion": "O 60%, Al 38%"}, {"frequency_cm-1": 239, "symmetry": "T1g", "allowed_in": "neither Raman nor infrared", "gruneisen_parameter": 2.0, "slope_cm-1_per_GPa": 2.6, "kinetic_energy_and_motion": "O 53%, Al 36%"}, {"frequency_cm-1": 239, "symmetry": "A2u", "allowed_in": "neither Raman nor infrared", "gruneisen_parameter": 1.57, "slope_cm-1_per_GPa": 2.0, "kinetic_energy_and_motion": "O 78%, Gd 17%"}, {"frequency_cm-1": 249, "symmetry": "Eu", "allowed_in": "neither Raman nor infrared", "gruneisen_parameter": 1.12, "slope_cm-1_per_GPa": 1.5, "kinetic_energy_and_motion": "Al 51%, O 44%"}, {"frequency_cm-1": 256, "symmetry": "T2g", "allowed_in": "Raman", "gruneisen_parameter": 1.35, "slope_cm-1_per_GPa": 1.9, "kinetic_energy_and_motion": "O 68%, Al 31%"}, {"frequency_cm-1": 276, "symmetry": "T1u", "allowed_in": "infrared", "gruneisen_parameter": 1.41, "slope_cm-1_per_GPa": 2.1, "kinetic_energy_and_motion": "O 70%, Al 18%"}, {"frequency_cm-1": 277, "symmetry": "T2u", "allowed_in": "neither Raman nor infrared", "gruneisen_parameter": 0.62, "slope_cm-1_per_GPa": 0.9, "kinetic_energy_and_motion": "Al 66%, O 33%"}, {"frequency_cm-1": 278, "symmetry": "T1g", "allowed_in": "neither Raman nor infrared", "gruneisen_parameter": 1.13, "slope_cm-1_per_GPa": 1.7, "kinetic_energy_and_motion": "O 56%, Al 42%"}, {"frequency_cm-1": 290, "symmetry": "T2g", "allowed_in": "Raman", "gruneisen_parameter": 1.52, "slope_cm-1_per_GPa": 2.4, "kinetic_energy_and_motion": "O 84%"}, {"frequency_cm-1": 297, "symmetry": "T1g", "allowed_in": "neither Raman nor infrared", "gruneisen_parameter": 1.82, "slope_cm-1_per_GPa": 2.9, "kinetic_energy_and_motion": "O 93%"}, {"frequency_cm-1": 303, "symmetry": "T2u", "allowed_in": "neither Raman nor infrared", "gruneisen_parameter": 1.58, "slope_cm-1_per_GPa": 2.6, "kinetic_energy_and_motion": "O 70%, Al 27%"}, {"frequency_cm-1": 309, "symmetry": "Eg", "allowed_in": "Raman", "gruneisen_parameter": 1.86, "slope_cm-1_per_GPa": 3.1, "kinetic_energy_and_motion": "O 94%"}, {"frequency_cm-1": 313, "symmetry": "A1u", "allowed_in": "neither Raman nor infrared", "gruneisen_parameter": 1.22, "slope_cm-1_per_GPa": 2.1, "kinetic_energy_and_motion": "O 55%, Al 45%"}, {"frequency_cm-1": 318, "symmetry": "T1u", "allowed_in": "infrared", "gruneisen_parameter": 1.09, "slope_cm-1_per_GPa": 1.9, "kinetic_energy_and_motion": "O 48%, Al 47%"}, {"frequency_cm-1": 319, "symmetry": "Eg", "allowed_in": "Raman", "gruneisen_parameter": 1.33, "slope_cm-1_per_GPa": 2.3, "kinetic_energy_and_motion": "O 81%"}, {"frequency_cm-1": 319, "symmetry": "A2g", "allowed_in": "neither Raman nor infrared", "gruneisen_parameter": 1.56, "slope_cm-1_per_GPa": 2.7, "kinetic_energy_and_motion": "O 88%"}, {"frequency_cm-1": 322, "symmetry": "T2u", "allowed_in": "neither Raman nor infrared", "gruneisen_parameter": 0.9, "slope_cm-1_per_GPa": 1.6, "kinetic_energy_and_motion": "O 58%, Al 40%"}, {"frequency_cm-1": 331, "symmetry": "Eu", "allowed_in": "neither Raman nor infrared", "gruneisen_parameter": 1.34, "slope_cm-1_per_GPa": 2.4, "kinetic_energy_and_motion": "Al 61%, O 38%"}, {"frequency_cm-1": 348, "symmetry": "T2u", "allowed_in": "neither Raman nor infrared", "gruneisen_parameter": 1.77, "slope_cm-1_per_GPa": 3.3, "kinetic_energy_and_motion": "O 65%, Al 35%"}, {"frequency_cm-1": 361, "symmetry": "T1u", "allowed_in": "infrared", "gruneisen_parameter": 1.23, "slope_cm-1_per_GPa": 2.4, "kinetic_energy_and_motion": "O 64%, Al 33%"}, {"frequency_cm-1": 362, "symmetry": "T1g", "allowed_in": "neither Raman nor infrared", "gruneisen_parameter": 1.0, "slope_cm-1_per_GPa": 1.9, "kinetic_energy_and_motion": "O 89%"}, {"frequency_cm-1": 363, "symmetry": "Eu", "allowed_in": "neither Raman nor infrared", "gruneisen_parameter": 1.28, "slope_cm-1_per_GPa": 2.5, "kinetic_energy_and_motion": "O 90%"}, {"frequency_cm-1": 363, "symmetry": "T2g", "allowed_in": "Raman", "gruneisen_parameter": 1.03, "slope_cm-1_per_GPa": 2.0, "kinetic_energy_and_motion": "O 58%, Al 42%"}, {"frequency_cm-1": 363, "symmetry": "A1g", "allowed_in": "Raman", "gruneisen_parameter": 1.82, "slope_cm-1_per_GPa": 3.6, "kinetic_energy_and_motion": "O 100%"}, {"frequency_cm-1": 371, "symmetry": "T2u", "allowed_in": "neither Raman nor infrared", "gruneisen_parameter": 1.54, "slope_cm-1_per_GPa": 3.1, "kinetic_energy_and_motion": "O 78%, Al 21%"}, {"frequency_cm-1": 383, "symmetry": "T1u", "allowed_in": "infrared", "gruneisen_parameter": 1.01, "slope_cm-1_per_GPa": 2.1, "kinetic_energy_and_motion": "O 63%, Al 36%"}, {"frequency_cm-1": 383, "symmetry": "T1g", "allowed_in": "neither Raman nor infrared", "gruneisen_parameter": 0.91, "slope_cm-1_per_GPa": 1.9, "kinetic_energy_and_motion": "O 95%"}, {"frequency_cm-1": 383, "symmetry": "A2u", "allowed_in": "neither Raman nor infrared", "gruneisen_parameter": 0.97, "slope_cm-1_per_GPa": 2.0, "kinetic_energy_and_motion": "O 90%"}, {"frequency_cm-1": 389, "symmetry": "Eg", "allowed_in": "Raman", "gruneisen_parameter": 1.23, "slope_cm-1_per_GPa": 2.6, "kinetic_energy_and_motion": "O 88%"}, {"frequency_cm-1": 392, "symmetry": "T1u", "allowed_in": "infrared", "gruneisen_parameter": 0.84, "slope_cm-1_per_GPa": 1.8, "kinetic_energy_and_motion": "O 78%, Al 21%"}, {"frequency_cm-1": 395, "symmetry": "T2g", "allowed_in": "Raman", "gruneisen_parameter": 1.12, "slope_cm-1_per_GPa": 2.4, "kinetic_energy_and_motion": "O 89%"}, {"frequency_cm-1": 396, "symmetry": "A1u", "allowed_in": "neither Raman nor infrared", "gruneisen_parameter": 0.9, "slope_cm-1_per_GPa": 1.9, "kinetic_energy_and_motion": "Al 53%, O 47%"}, {"frequency_cm-1": 404, "symmetry": "T1g", "allowed_in": "neither Raman nor infrared", "gruneisen_parameter": 0.84, "slope_cm-1_per_GPa": 1.8, "kinetic_energy_and_motion": "O 78%, Al 21%"}, {"frequency_cm-1": 414, "symmetry": "A2g", "allowed_in": "neither Raman nor infrared", "gruneisen_parameter": 0.87, "slope_cm-1_per_GPa": 1.9, "kinetic_energy_and_motion": "O 66%, Al 29%"}, {"frequency_cm-1": 423, "symmetry": "Eu", "allowed_in": "neither Raman nor infrared", "gruneisen_parameter": 1.75, "slope_cm-1_per_GPa": 4.0, "kinetic_energy_and_motion": "O 61%, Al 39%; stretches Al–O"}, {"frequency_cm-1": 427, "symmetry": "T2u", "allowed_in": "neither Raman nor infrared", "gruneisen_parameter": 1.51, "slope_cm-1_per_GPa": 3.5, "kinetic_energy_and_motion": "O 55%, Al 45%; stretches Al–O"}, {"frequency_cm-1": 428, "symmetry": "T1u", "allowed_in": "infrared", "gruneisen_parameter": 1.52, "slope_cm-1_per_GPa": 3.5, "kinetic_energy_and_motion": "O 59%, Al 40%; stretches Al–O"}, {"frequency_cm-1": 431, "symmetry": "T2g", "allowed_in": "Raman", "gruneisen_parameter": 0.81, "slope_cm-1_per_GPa": 1.9, "kinetic_energy_and_motion": "O 71%, Al 29%"}, {"frequency_cm-1": 440, "symmetry": "T1g", "allowed_in": "neither Raman nor infrared", "gruneisen_parameter": 0.93, "slope_cm-1_per_GPa": 2.2, "kinetic_energy_and_motion": "O 91%"}, {"frequency_cm-1": 441, "symmetry": "A1u", "allowed_in": "neither Raman nor infrared", "gruneisen_parameter": 1.34, "slope_cm-1_per_GPa": 3.2, "kinetic_energy_and_motion": "O 65%, Al 35%"}, {"frequency_cm-1": 441, "symmetry": "Eu", "allowed_in": "neither Raman nor infrared", "gruneisen_parameter": 1.01, "slope_cm-1_per_GPa": 2.4, "kinetic_energy_and_motion": "O 57%, Al 43%"}, {"frequency_cm-1": 443, "symmetry": "T1u", "allowed_in": "infrared", "gruneisen_parameter": 1.49, "slope_cm-1_per_GPa": 3.6, "kinetic_energy_and_motion": "Al 75%, O 24%; stretches Al–O"}, {"frequency_cm-1": 456, "symmetry": "T2u", "allowed_in": "neither Raman nor infrared", "gruneisen_parameter": 1.65, "slope_cm-1_per_GPa": 4.1, "kinetic_energy_and_motion": "Al 70%, O 29%; stretches Al–O"}, {"frequency_cm-1": 459, "symmetry": "A2u", "allowed_in": "neither Raman nor infrared", "gruneisen_parameter": 1.39, "slope_cm-1_per_GPa": 3.5, "kinetic_energy_and_motion": "Al 82%, O 17%; stretches Al–O"}, {"frequency_cm-1": 463, "symmetry": "T1u", "allowed_in": "infrared", "gruneisen_parameter": 0.93, "slope_cm-1_per_GPa": 2.3, "kinetic_energy_and_motion": "O 73%, Al 26%"}, {"frequency_cm-1": 465, "symmetry": "T2g", "allowed_in": "Raman", "gruneisen_parameter": 0.98, "slope_cm-1_per_GPa": 2.5, "kinetic_energy_and_motion": "O 94%"}, {"frequency_cm-1": 500, "symmetry": "T1u", "allowed_in": "infrared", "gruneisen_parameter": 1.24, "slope_cm-1_per_GPa": 3.3, "kinetic_energy_and_motion": "Al 53%, O 45%; stretches Al–O"}, {"frequency_cm-1": 505, "symmetry": "Eg", "allowed_in": "Raman", "gruneisen_parameter": 0.63, "slope_cm-1_per_GPa": 1.7, "kinetic_energy_and_motion": "O 82%, Al 17%"}, {"frequency_cm-1": 507, "symmetry": "T2u", "allowed_in": "neither Raman nor infrared", "gruneisen_parameter": 0.84, "slope_cm-1_per_GPa": 2.3, "kinetic_energy_and_motion": "O 90%"}, {"frequency_cm-1": 511, "symmetry": "A2g", "allowed_in": "neither Raman nor infrared", "gruneisen_parameter": 0.81, "slope_cm-1_per_GPa": 2.2, "kinetic_energy_and_motion": "O 70%, Al 30%"}, {"frequency_cm-1": 517, "symmetry": "Eu", "allowed_in": "neither Raman nor infrared", "gruneisen_parameter": 0.95, "slope_cm-1_per_GPa": 2.7, "kinetic_energy_and_motion": "O 83%, Al 16%"}, {"frequency_cm-1": 527, "symmetry": "T1g", "allowed_in": "neither Raman nor infrared", "gruneisen_parameter": 0.97, "slope_cm-1_per_GPa": 2.8, "kinetic_energy_and_motion": "O 96%"}, {"frequency_cm-1": 530, "symmetry": "Eg", "allowed_in": "Raman", "gruneisen_parameter": 0.82, "slope_cm-1_per_GPa": 2.4, "kinetic_energy_and_motion": "O 91%"}, {"frequency_cm-1": 532, "symmetry": "T2g", "allowed_in": "Raman", "gruneisen_parameter": 0.86, "slope_cm-1_per_GPa": 2.5, "kinetic_energy_and_motion": "O 96%"}, {"frequency_cm-1": 547, "symmetry": "T1u", "allowed_in": "infrared", "gruneisen_parameter": 0.89, "slope_cm-1_per_GPa": 2.6, "kinetic_energy_and_motion": "O 67%, Al 33%; stretches Al–O"}, {"frequency_cm-1": 555, "symmetry": "A1g", "allowed_in": "Raman", "gruneisen_parameter": 0.82, "slope_cm-1_per_GPa": 2.5, "kinetic_energy_and_motion": "O 100%"}, {"frequency_cm-1": 558, "symmetry": "T2u", "allowed_in": "neither Raman nor infrared", "gruneisen_parameter": 0.76, "slope_cm-1_per_GPa": 2.3, "kinetic_energy_and_motion": "O 75%, Al 24%"}, {"frequency_cm-1": 567, "symmetry": "T2u", "allowed_in": "neither Raman nor infrared", "gruneisen_parameter": 1.11, "slope_cm-1_per_GPa": 3.4, "kinetic_energy_and_motion": "O 75%, Al 25%; stretches Al–O"}, {"frequency_cm-1": 590, "symmetry": "T2g", "allowed_in": "Raman", "gruneisen_parameter": 0.73, "slope_cm-1_per_GPa": 2.3, "kinetic_energy_and_motion": "O 83%, Al 17%"}, {"frequency_cm-1": 605, "symmetry": "Eu", "allowed_in": "neither Raman nor infrared", "gruneisen_parameter": 0.74, "slope_cm-1_per_GPa": 2.4, "kinetic_energy_and_motion": "O 78%, Al 21%"}, {"frequency_cm-1": 632, "symmetry": "A1u", "allowed_in": "neither Raman nor infrared", "gruneisen_parameter": 1.16, "slope_cm-1_per_GPa": 4.0, "kinetic_energy_and_motion": "O 75%, Al 25%; stretches Al–O"}, {"frequency_cm-1": 671, "symmetry": "T1g", "allowed_in": "neither Raman nor infrared", "gruneisen_parameter": 1.57, "slope_cm-1_per_GPa": 5.7, "kinetic_energy_and_motion": "O 65%, Al 35%; stretches Al–O"}, {"frequency_cm-1": 683, "symmetry": "T2g", "allowed_in": "Raman", "gruneisen_parameter": 1.53, "slope_cm-1_per_GPa": 5.6, "kinetic_energy_and_motion": "O 65%, Al 35%; stretches Al–O"}, {"frequency_cm-1": 685, "symmetry": "T1u", "allowed_in": "infrared", "gruneisen_parameter": 1.48, "slope_cm-1_per_GPa": 5.5, "kinetic_energy_and_motion": "O 64%, Al 36%; stretches Al–O"}, {"frequency_cm-1": 689, "symmetry": "T2u", "allowed_in": "neither Raman nor infrared", "gruneisen_parameter": 1.42, "slope_cm-1_per_GPa": 5.3, "kinetic_energy_and_motion": "O 73%, Al 27%; stretches Al–O"}, {"frequency_cm-1": 701, "symmetry": "Eg", "allowed_in": "Raman", "gruneisen_parameter": 1.13, "slope_cm-1_per_GPa": 4.3, "kinetic_energy_and_motion": "O 100%; stretches Al–O"}, {"frequency_cm-1": 708, "symmetry": "T2g", "allowed_in": "Raman", "gruneisen_parameter": 1.45, "slope_cm-1_per_GPa": 5.5, "kinetic_energy_and_motion": "O 58%, Al 41%; stretches Al–O"}, {"frequency_cm-1": 712, "symmetry": "T1g", "allowed_in": "neither Raman nor infrared", "gruneisen_parameter": 1.11, "slope_cm-1_per_GPa": 4.3, "kinetic_energy_and_motion": "O 92%; stretches Al–O"}, {"frequency_cm-1": 712, "symmetry": "T1u", "allowed_in": "infrared", "gruneisen_parameter": 1.43, "slope_cm-1_per_GPa": 5.5, "kinetic_energy_and_motion": "O 65%, Al 35%; stretches Al–O"}, {"frequency_cm-1": 737, "symmetry": "Eu", "allowed_in": "neither Raman nor infrared", "gruneisen_parameter": 1.12, "slope_cm-1_per_GPa": 4.5, "kinetic_energy_and_motion": "O 82%, Al 17%; stretches Al–O"}, {"frequency_cm-1": 740, "symmetry": "T2u", "allowed_in": "neither Raman nor infrared", "gruneisen_parameter": 1.21, "slope_cm-1_per_GPa": 4.8, "kinetic_energy_and_motion": "O 68%, Al 32%; stretches Al–O"}, {"frequency_cm-1": 742, "symmetry": "Eu", "allowed_in": "neither Raman nor infrared", "gruneisen_parameter": 1.34, "slope_cm-1_per_GPa": 5.4, "kinetic_energy_and_motion": "O 62%, Al 38%; stretches Al–O"}, {"frequency_cm-1": 743, "symmetry": "Eg", "allowed_in": "Raman", "gruneisen_parameter": 1.36, "slope_cm-1_per_GPa": 5.5, "kinetic_energy_and_motion": "O 54%, Al 46%; stretches Al–O"}, {"frequency_cm-1": 743, "symmetry": "A2u", "allowed_in": "neither Raman nor infrared", "gruneisen_parameter": 1.15, "slope_cm-1_per_GPa": 4.6, "kinetic_energy_and_motion": "O 99%; stretches Al–O"}, {"frequency_cm-1": 765, "symmetry": "T2u", "allowed_in": "neither Raman nor infrared", "gruneisen_parameter": 1.18, "slope_cm-1_per_GPa": 4.9, "kinetic_energy_and_motion": "O 83%, Al 17%; stretches Al–O"}, {"frequency_cm-1": 769, "symmetry": "A1g", "allowed_in": "Raman", "gruneisen_parameter": 1.05, "slope_cm-1_per_GPa": 4.4, "kinetic_energy_and_motion": "O 100%; stretches Al–O"}, {"frequency_cm-1": 771, "symmetry": "T1u", "allowed_in": "infrared", "gruneisen_parameter": 1.27, "slope_cm-1_per_GPa": 5.3, "kinetic_energy_and_motion": "O 65%, Al 35%; stretches Al–O"}, {"frequency_cm-1": 778, "symmetry": "T1g", "allowed_in": "neither Raman nor infrared", "gruneisen_parameter": 1.19, "slope_cm-1_per_GPa": 5.0, "kinetic_energy_and_motion": "O 79%, Al 21%; stretches Al–O"}, {"frequency_cm-1": 829, "symmetry": "A2g", "allowed_in": "neither Raman nor infrared", "gruneisen_parameter": 1.16, "slope_cm-1_per_GPa": 5.2, "kinetic_energy_and_motion": "O 69%, Al 31%; stretches Al–O"}, {"frequency_cm-1": 840, "symmetry": "T2g", "allowed_in": "Raman", "gruneisen_parameter": 1.09, "slope_cm-1_per_GPa": 5.0, "kinetic_energy_and_motion": "O 67%, Al 32%; stretches Al–O"}, {"frequency_cm-1": 850, "symmetry": "A1u", "allowed_in": "neither Raman nor infrared", "gruneisen_parameter": 1.04, "slope_cm-1_per_GPa": 4.8, "kinetic_energy_and_motion": "O 58%, Al 42%; stretches Al–O"}], "bulk_modulus_GPa": 185}, "structure": {"cell": {"a": 12.107}, "sites": [["Gd", "24c", 0.125, 0, 0.25], ["Al", "16a", 0, 0, 0], ["Al", "24d", 0.375, 0, 0.25], ["O", "96h", 0.0317, 0.049, 0.6483]], "relaxed_in": "r²SCAN", "starting_structure": "a calculated one from the Materials Project"}, "ground_state": {"method": "r²SCAN", "program": "dft", "energy_above_hull_meV_per_atom": 0, "magnetic_order": "antiferromagnetic", "kind_of_order_is_decided_in_this_method": false}, "notes_on_the_results": {"notes": ["A separate calculation of its harmonic spectrum, by frozen waves, found no imaginary mode at its own wavevectors.", "The remaining notes are on the crystal's structure and ground state.", "The magnetic order is undecided, since the lowest states are too close to rank with confidence.", "The gap depends on the order: in r²SCAN and on the same k-points, another state, with a net moment of 7.0 μB per formula unit, has a gap that is 0.13 eV narrower."]}, "run_times": {"this_property": ["r²SCAN relaxation in a fixed cell, 5 runs (80 atoms, 4×4×4 k-mesh, spin-polarised): from 2.5 min (1 step) to 6.2 min (4 steps) on 16 vCPUs (AMD EPYC), summing to 20 min.", "r²SCAN finite-difference Γ-point phonons with their ground state, 3 runs (80 atoms, 16 k-points, spin-polarised): 3.8 to 4.0 h each on 16 vCPUs (AMD EPYC), summing to 12 h.", "Together these used 194 vCPU-hours."]}}